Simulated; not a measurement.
{"title": "CH₃* + H* → CH₂* + H₂(g), at two neighbouring top atoms (In–CH₃ and In–H) on otherwise H-covered InN(0001)", "sort": "elimination from an adsorbed fragment", "process": "epitaxy on InN from the vapour, or its doping, pretreatment or contamination", "equation": "CH₃* + H* → CH₂* + H₂(g)", "surface": "H-covered InN(0001): the face that ends in In. Three top atoms in four bear H, except at the reacting site. The site is two neighbouring top atoms (In and In), of which the first bears CH₃ and the second H. In the equation, * marks a group on the surface.", "series": [{"series": "elimination from an adsorbed fragment, as the crystal changes (reaction: CH₃* + H* → CH₂* + H₂(g); face: (0001); cover of the other sites: H; site: two neighbouring top atoms)", "what_changes": "the crystal", "here": "InN, at two neighbouring top atoms (In–CH₃ and In–H), with one top atom in four uncovered"}, {"series": "elimination from an adsorbed fragment, as the reaction changes (crystal: InN; face: (0001); cover of the other sites: H; site: two neighbouring top atoms)", "what_changes": "the reaction", "here": "CH₃* + H* → CH₂* + H₂(g), at two neighbouring top atoms (In–CH₃ and In–H), with one top atom in four uncovered"}], "method": {"slab": "The slab has 8 atomic layers, and was built at the bulk's r²SCAN+rVV10 lattice constants. Its lowest two layers are held, as is the underside's ending of H on three dangling bonds in four and BF₃ on the fourth. The top's reconstruction and cover were chosen, and weren't tested against others. For this record DFT relaxed all but the 45 held atoms of the slab's 129 (In₄₈B₃CH₂₀N₄₈F₉), in a periodic cell of 12.25 by 12.25 Å at 120° (1.30 nm²) that is 30 Å high.", "dft": "Plane-wave PAW DFT in our DFT code, with a cutoff of 570 eV (around which the plane waves fade out), a 2×2 mesh of k-points shifted from Γ by 0.5 and 0.5 of a step, Gaussian smearing of 0.02 eV and a dipole correction. Each gas is one molecule in a box, at the same cutoff. Structures were converged on r²SCAN+rVV10's own forces, to 0.03 eV/Å unless a doubt says otherwise, by our optimiser, in which a learned potential only chooses the next point. Each energy is then a single point with a search for lower electronic states, magnetic ones included. The values in HSE06-D3(BJ), rev-vdW-DF2, RPBE and ωB97M-V are such single points on r²SCAN+rVV10's structures, and not those methods' own minima or saddles. RPBE has no dispersion term, so can put a state that dispersion binds, as it does a large adsorbed molecule, far too high.", "search": "Paths were searched with the potential PET-MAD (PET-MAD-S 1.6, learned from r²SCAN without spin), with D3(BJ) added. From 6 choices of reacting atoms it relaxed 96 poses with the bonds half made, tried to climb from 6 of them to saddles, and drove the bonds from 10 other starts, and found 6 paths, repeats included. The choices were of these sorts: the group's H leaves with the other site's H; the group's H leaves with the other site's H, and its C atom bonds to that site. 2 of the lowest paths were then tried in DFT. The record gives one that runs downhill from the gas if there is one, and otherwise the lowest, preferring those without side reactions. Each saddle has a negative curvature in DFT, and was followed down on both sides. A lower path, or another reaction altogether, may exist.", "zero_point_terms": "They are harmonic, from the vibrations of 10 atoms at and around the reacting bonds, with all the others held. Each is for r²SCAN+rVV10's own states, and needn't suit a method whose value is between others."}, "known_errors": ["This sort of step hasn't been checked against measurements. Where 17 of our saddles' energies from the gas were set against experiments, mostly for small molecules on silicon and metals, r²SCAN+rVV10 was off by 0.38 eV on average (70% of their mean size), and too low in 16. On the same structures the error was 0.30 eV (55%) in rev-vdW-DF2, 0.28 eV (51%) in RPBE.", "In 94 random steps of this kind, a second search with two to four times the tries found a path more than 0.1 eV lower, or one with no barrier, in 6, where barriers averaged 1.0 eV. Six slower ones hadn't ended, and neither search can find a mechanism that wasn't among its routes.", "On our structures, mostly of non-metals, VASP's single points repeated 133 of r²SCAN+rVV10's barriers to 0.008 eV on average (1% of their mean size), and 159 reaction energies to 0.012 eV (1%). A finer k-mesh moved such values by under 0.01 eV on average (under 1%), and by 0.17 eV at most.", "Energies are electronic ones, extrapolated to no smearing, with no zero-point, thermal or entropy terms and no spin–orbit coupling. They hold for this slab and coverage, and the slab's size wasn't varied for this case."], "reacting_bonds": {"site_and_mechanism": "the group's H leaves with the other site's H", "bonds_to_form": ["H129–H125"], "bonds_to_break": ["C126–H129", "In3–H125"]}, "outcome": "One saddle was found on the path.", "values": [{"quantity": "barrier", "definition": "The energy of the saddle less that of the surface before the step.", "eV": {"r²SCAN+rVV10": 2.16, "HSE06-D3(BJ)": 2.3, "rev-vdW-DF2": 2.11, "RPBE": 2.26, "ωB97M-V": 2.49}, "agreement": "The slab's 4 methods with dispersion span 0.38 eV, or 18% of r²SCAN+rVV10's value.", "zero_point_term_to_add_eV": {"r²SCAN+rVV10": -0.09}}, {"quantity": "reverse barrier", "definition": "The energy of the saddle less that of the path's end.", "eV": {"r²SCAN+rVV10": 0.71, "HSE06-D3(BJ)": 0.73, "rev-vdW-DF2": 0.77, "RPBE": 0.85, "ωB97M-V": 0.9}, "agreement": "The slab's 4 methods with dispersion span 0.19 eV, or 27% of r²SCAN+rVV10's value.", "zero_point_term_to_add_eV": {"r²SCAN+rVV10": 0.01}}, {"quantity": "reaction energy", "definition": "The energy of the products apart less that of the surface before the step. It's negative where the step releases energy. The surface after was relaxed from this path's end, and may not be in its lowest form.", "eV": {"r²SCAN+rVV10": 1.58, "HSE06-D3(BJ)": 1.73, "rev-vdW-DF2": 1.44, "RPBE": 1.37, "ωB97M-V": 1.76}, "agreement": "The slab's 4 methods with dispersion agree on the sign, and span 0.32 eV, or 20% of r²SCAN+rVV10's value. RPBE, without dispersion, has the same sign as r²SCAN+rVV10.", "zero_point_term_to_add_eV": {"r²SCAN+rVV10": -0.19}}, {"quantity": "reaction energy to the lowest product found", "definition": "The same equation's energy, to the lowest product of a separate search over sites and conformers, which a learned potential proposed and DFT relaxed. No path to that product was calculated. This case's series take this value. Its route or site, before it relaxed: the group's H leaves with the other site's H. In it In3 is bonded to N17, N13, N15 and C126; C126 is bonded to H127, H129, In6 and In3.", "eV": {"r²SCAN+rVV10": 1.53, "HSE06-D3(BJ)": 1.66, "rev-vdW-DF2": 1.38, "RPBE": 1.29, "ωB97M-V": 1.69}, "agreement": "The slab's 4 methods with dispersion agree on the sign, and span 0.31 eV, or 20% of r²SCAN+rVV10's value. RPBE, without dispersion, has the same sign as r²SCAN+rVV10."}, {"quantity": "reaction energy before anything leaves", "definition": "The energy of the path's end less that of the surface before the step.", "eV": {"r²SCAN+rVV10": 1.45, "HSE06-D3(BJ)": 1.57, "rev-vdW-DF2": 1.34, "RPBE": 1.41, "ωB97M-V": 1.59}, "agreement": "The slab's 4 methods with dispersion agree on the sign, and span 0.25 eV, or 17% of r²SCAN+rVV10's value. RPBE, without dispersion, has the same sign as r²SCAN+rVV10.", "zero_point_term_to_add_eV": {"r²SCAN+rVV10": -0.11}}, {"quantity": "desorption energy of what leaves", "definition": "The energy of the products apart less that of the path's end. It includes the surface's relaxation afterwards, and no barrier to it was searched for.", "eV": {"r²SCAN+rVV10": 0.13, "HSE06-D3(BJ)": 0.16, "rev-vdW-DF2": 0.1, "RPBE": -0.05, "ωB97M-V": 0.17}, "agreement": "The slab's 4 methods with dispersion agree on the sign, and span 0.07 eV, or 54% of r²SCAN+rVV10's value. RPBE, without dispersion, has the opposite sign to r²SCAN+rVV10.", "zero_point_term_to_add_eV": {"r²SCAN+rVV10": -0.08}}], "rate_constants": {"about": "log₁₀ of rates in s⁻¹ over one saddle at one site, by harmonic transition-state theory. Each takes its method's energies, and r²SCAN+rVV10's quantum vibrations of the atoms that the zero-point terms cover, with those under 50 cm⁻¹ raised to that. The spread is that of the methods with dispersion. It isn't the whole error, since tunnelling, other paths, anharmonic motion and the other atoms' entropy are left out. None is given where a barrier is too low for the theory, or from a molecule that the method binds by under 3kT. They haven't been checked against measurements, and aren't rates of growth or etching.", "tables": [{"of": "From the surface before the step over the saddle.", "rates": [{"celsius": 400, "log10_per_second": {"r²SCAN+rVV10": -4.0, "HSE06-D3(BJ)": -5.1, "rev-vdW-DF2": -3.7, "RPBE": -4.8, "ωB97M-V": -6.5}, "spread_in_decades": 2.8}, {"celsius": 550, "log10_per_second": {"r²SCAN+rVV10": -1.2, "HSE06-D3(BJ)": -2.1, "rev-vdW-DF2": -1.0, "RPBE": -1.9, "ωB97M-V": -3.3}, "spread_in_decades": 2.3}, {"celsius": 700, "log10_per_second": {"r²SCAN+rVV10": 0.7, "HSE06-D3(BJ)": 0.0, "rev-vdW-DF2": 0.9, "RPBE": 0.1, "ωB97M-V": -1.0}, "spread_in_decades": 1.9}]}]}, "states": {"about": "All of these are r²SCAN+rVV10's, unless a key names another method. An atom's number is its place in the cell, and a bonded neighbour is any atom within about 1.3 times the sum of the covalent radii, which at a saddle can be a mere contact. Energies count from the surface before the step, with any arriving gas far away. An imaginary wavenumber is from DFT's curvature along a direction that the optimiser's model gave, so its size is a lower limit. Stiff vibrations are the harmonic ones above 1300 cm⁻¹, of the atoms around the reacting bonds alone. A slab's gap and edges are those of the whole thin slab at its k-points, surface states and underside included, so they aren't the material's own. Those points omit Γ, so they can overstate even the slab's gap, and serve only to compare states. Where a molecule has no bound empty level, its LUMO is a state of its box. The dipole is the whole cell's, and is positive where its positive end is on top.", "in_order": [{"state": "the surface before the step", "is": "a minimum", "energy_eV": 0.0, "lengths_Å": {"H129–H125": 4.56, "C126–H129": 1.09, "In3–H125": 1.73}, "stiff_vibrations_per_cm": [1441, 1445, 1770, 3041, 3124, 3140], "bonded_neighbours_Å": {"In3": "H125 1.73, N17 2.18, N15 2.20, N13 2.20", "H125": "In3 1.73", "C126": "H129 1.09, H128 1.09, H127 1.09, In6 2.17", "H129": "C126 1.09"}, "bader_charges_e": {"In3": 1.4, "H125": -0.34, "C126": -0.38, "H129": 0.02}, "gap_eV": {"r²SCAN+rVV10": 1.37, "HSE06-D3(BJ)": 1.99}, "band_edges_from_the_vacuum_eV": {"r²SCAN+rVV10": {"highest_filled": -6.52, "lowest_empty": -5.15}, "HSE06-D3(BJ)": {"highest_filled": -6.97, "lowest_empty": -4.98}}, "dipole_e_Å": 0.85}, {"state": "the path's start", "is": "a minimum", "energy_eV": 0.0, "lengths_Å": {"H129–H125": 2.73, "C126–H129": 1.09, "In3–H125": 1.73}}, {"state": "the saddle", "is": "a saddle", "energy_eV": 2.16, "lengths_Å": {"H129–H125": 0.92, "C126–H129": 1.57, "In3–H125": 1.94}, "angles_deg": {"C126–H129–H125": 160, "In3–H125–H129": 102}, "imaginary_wavenumber_per_cm": 842, "stiff_vibrations_per_cm": [1341, 1466, 1910, 2988, 3048], "bonded_neighbours_Å": {"In3": "H125 1.94, N15 2.14, N13 2.14, N17 2.14", "H125": "H129 0.92, In3 1.94", "C126": "H128 1.10, H127 1.10, In6 2.22, In1 2.45", "H129": "H125 0.92"}, "bader_charges_e": {"In3": 1.5, "H125": -0.3, "C126": -0.75, "H129": 0.23}, "gap_eV": {"r²SCAN+rVV10": 1.31, "HSE06-D3(BJ)": 1.87}, "dipole_e_Å": 1.01, "other_bonds_since_the_reactants": "In1–C126 formed"}, {"state": "the path's end", "is": "a minimum", "energy_eV": 1.45, "lengths_Å": {"H129–H125": 0.75, "C126–H129": 3.44, "In3–H125": 2.8}, "stiff_vibrations_per_cm": [1355, 3042, 3117, 4289], "bonded_neighbours_Å": {"In3": "N13 2.10, N17 2.10, N15 2.12", "H125": "H129 0.75", "C126": "H128 1.09, H127 1.09, In6 2.23, In1 2.23", "H129": "H125 0.75"}, "bader_charges_e": {"In3": 1.49, "H125": 0.01, "C126": -0.7, "H129": -0.01}, "gap_eV": {"r²SCAN+rVV10": 1.24, "HSE06-D3(BJ)": 1.8}, "dipole_e_Å": 1.01, "other_bonds_since_the_reactants": "In1–C126 formed"}, {"state": "the surface after the step", "is": "a minimum", "stiff_vibrations_per_cm": [1353, 3019, 3105], "bonded_neighbours_Å": {"In3": "N13 2.09, N17 2.10, N15 2.12", "C126": "H127 1.09, H128 1.09, In6 2.23, In1 2.23"}, "bader_charges_e": {"In3": 1.48, "C126": -0.7}, "gap_eV": {"r²SCAN+rVV10": 1.24, "HSE06-D3(BJ)": 1.79}, "band_edges_from_the_vacuum_eV": {"r²SCAN+rVV10": {"highest_filled": -6.24, "lowest_empty": -5.0}, "HSE06-D3(BJ)": {"highest_filled": -6.62, "lowest_empty": -4.83}}, "dipole_e_Å": 0.96, "other_bonds_since_the_reactants": "In1–C126 formed"}, {"state": "the leaving gas", "is": "a molecule of H₂", "lengths_Å": {"H129–H125": 0.74}, "stiff_vibrations_per_cm": [4430], "bonded_neighbours_Å": {"H125": "H129 0.74", "H129": "H125 0.74"}, "bader_charges_e": {"H125": 0.0, "H129": 0.0}, "homo_lumo_gap_eV": {"r²SCAN+rVV10": 10.91, "HSE06-D3(BJ)": 11.49}}]}, "structures": {"about": "Positions in Å of the reacting groups and the atoms that hold them, with the vacuum along +z. The slab is periodic in its plane, so two bonded atoms may be printed a cell apart. The minima and saddles are r²SCAN+rVV10's.", "the path's start": "In1 4.09 0.00 16.89; In3 1.03 1.79 17.40; In6 4.06 3.54 17.42; N13 2.00 0.00 16.56; N15 -1.00 1.73 16.56; N17 2.04 3.54 16.58; H125 0.99 1.73 19.13; C126 4.09 3.58 19.59; H127 4.93 3.00 19.96; H128 4.19 4.61 19.95; H129 3.15 3.17 19.97", "the saddle": "In1 4.05 0.17 17.29; In3 1.02 1.76 17.09; In6 4.08 3.38 17.40; N13 2.04 -0.03 16.51; N15 -1.05 1.74 16.56; N17 2.05 3.55 16.55; H125 1.49 1.48 18.95; C126 3.92 1.88 19.03; H127 4.95 1.60 19.27; H128 3.50 2.14 20.01; H129 2.41 1.45 18.91", "the path's end": "In1 4.10 0.17 17.40; In3 1.05 1.76 16.91; In6 4.09 3.33 17.40; N13 2.05 -0.04 16.54; N15 -1.04 1.75 16.55; N17 2.05 3.57 16.54; H125 0.12 1.77 19.55; C126 3.80 1.75 18.95; H127 4.63 1.75 19.65; H128 2.86 1.74 19.51; H129 0.49 2.43 19.57"}, "run_times": ["relaxations with the learned potential PET-MAD and D3(BJ) (129 atoms): 36 s on 8 vCPUs (AMD EPYC).", "search for the step's paths with the learned potential PET-MAD and D3(BJ) (129 atoms): 2,969 s on 16 vCPUs (AMD EPYC).", "r²SCAN+rVV10 relaxation in our DFT code, with the learned potential PET-MAD choosing the steps, 4 runs (127 to 129 atoms): 147 to 282 s each on 16 vCPUs (AMD EPYC, Intel Xeon).", "r²SCAN+rVV10 single point in our DFT code, with a search for lower electronic states, 8 runs (127 to 129 atoms): 223 to 1,240 s each on 16 vCPUs (AMD EPYC, AMD EPYC 9755, Intel Xeon).", "r²SCAN+rVV10 search for saddles and their ends in our DFT code, with the learned potential PET-MAD choosing the steps (129 atoms): 6,298 s on 16 vCPUs (Intel Xeon).", "r²SCAN+rVV10 relaxation of a molecule in our DFT code, with the learned potential PET-MAD choosing the steps (2 atoms): 45 s on 8 vCPUs (Intel Xeon).", "r²SCAN+rVV10 single point of a molecule in our DFT code, with a search for lower electronic states (2 atoms): 33 s on 8 vCPUs (AMD EPYC 9755).", "rev-vdW-DF2 single point of a molecule in our DFT code, with a search for lower electronic states (2 atoms): 15 s on 8 vCPUs (AMD EPYC 9755).", "RPBE single point of a molecule in our DFT code, with a search for lower electronic states (2 atoms): 6 s on 8 vCPUs (AMD EPYC 9755).", "HSE06-D3(BJ) single point of a molecule in our DFT code, with a search for lower electronic states (2 atoms): 10 s on 8 vCPUs (AMD EPYC 9755).", "ωB97M-V single point of a molecule in our DFT code, with a search for lower electronic states (2 atoms): 41 s on 8 vCPUs (AMD EPYC 9755).", "rev-vdW-DF2 single point in our DFT code, with a search for lower electronic states, 2 runs (127 to 129 atoms): 194 to 248 s each on 16 vCPUs (AMD EPYC, Intel Xeon).", "RPBE single point in our DFT code, with a search for lower electronic states, 2 runs (127 to 129 atoms): 147 to 172 s each on 16 vCPUs (AMD EPYC).", "HSE06-D3(BJ) single point in our DFT code, with a search for lower electronic states, 2 runs (127 to 129 atoms): 32 to 42 s each on one H100.", "ωB97M-V single point in our DFT code, with a search for lower electronic states, 2 runs (127 to 129 atoms): 91 to 94 s each on one H100.", "rev-vdW-DF2 single points on 3 structures in our DFT code, with a search for lower electronic states (129 atoms): 732 s on 16 vCPUs (Intel Xeon).", "RPBE single points on 3 structures in our DFT code, with a search for lower electronic states (129 atoms): 477 s on 16 vCPUs (AMD EPYC).", "HSE06-D3(BJ) single points on 3 structures in our DFT code, with a search for lower electronic states (129 atoms): 95 s on one H100.", "ωB97M-V single points on 3 structures in our DFT code, with a search for lower electronic states (129 atoms): 296 s on one H100.", "r²SCAN+rVV10 force constants by finite differences in our DFT code, 4 runs (127 to 129 atoms): 1,410 to 2,810 s each on 16 vCPUs (AMD EPYC, Intel Xeon).", "r²SCAN+rVV10 force constants by finite differences in our DFT code (2 atoms): 32 s on 8 vCPUs (AMD EPYC 9755).", "search for the lowest product with the learned potential PET-MAD and D3(BJ) (129 atoms): 348 s on 16 vCPUs (AMD EPYC)."]}